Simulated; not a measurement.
{"formula": "Ba3Fe2RhO9", "space_group": "P-3m1", "property": "infrared spectrum", "method": {"name": "r²SCAN+U (U = 2.5 eV on Fe), from the harmonic vibrations at Γ and the Born charges, with those charges from Berry phases, and with the electronic permittivity in HSE06", "program": "dft", "known_error": "In our tests of r²SCAN on 200 measured infrared and Raman lines of 41 crystals, half of the frequencies were within 1.6% and nine in ten within 7%, soft ones worst, but no intensity was compared with a measurement; none of those tests was on a magnet."}, "notes": ["In our tests HSE06's electronic permittivity was 5% below the measured one in MnO, and 7 to 25% below PBEsol+U's in four oxides.", "By symmetry, the optical modes are 4A1g + 5Eg, seen in Raman spectra alone; 7A2u + 9Eu, seen in infrared spectra alone; and 2A1u + A2g, seen in neither.", "Only a few kinds of bond are examined in naming a mode's motion, so it may also stretch others.", "The lines are at their harmonic, transverse frequencies. Stability away from Γ wasn't calculated. Intensities are areas, averaged over directions and for a mole of the formula as it's written. A relative one has the largest as 100, and is null where symmetry forbids the line. Brackets give the direction of the field that is absorbed. Only the main shares of the kinetic energy are given.", "The remaining notes are on the crystal's structure and ground state.", "r²SCAN+U can choose the wrong magnetic order, or give one to a crystal that really has none."], "caution": "Some of these results are doubtful; see the notes after them.", "values": {"infrared_active_lines": 16, "strongest_line_cm-1": 525, "its_intensity_km_per_mol": 3946, "total_intensity_km_per_mol": 21336, "highest_polar_longitudinal_frequency_cm-1": 713, "lines": [{"frequency_cm-1": 95, "symmetry": "Eu (⊥ c)", "relative_intensity": 29, "raman_active": false, "kinetic_energy": "Ba 47%, Fe 24%, O 20%"}, {"frequency_cm-1": 107, "symmetry": "A2u (∥ c)", "relative_intensity": 0, "raman_active": false, "kinetic_energy": "Ba 94%"}, {"frequency_cm-1": 113, "symmetry": "A1g", "relative_intensity": null, "raman_active": true, "kinetic_energy": "Ba 94%"}, {"frequency_cm-1": 114, "symmetry": "Eg", "relative_intensity": null, "raman_active": true, "kinetic_energy": "Ba 97%"}, {"frequency_cm-1": 135, "symmetry": "Eu (⊥ c)", "relative_intensity": 69, "raman_active": false, "kinetic_energy": "Ba 52%, O 26%"}, {"frequency_cm-1": 150, "symmetry": "A2u (∥ c)", "relative_intensity": 10, "raman_active": false, "kinetic_energy": "Ba 46%, O 22%, Rh 19%"}, {"frequency_cm-1": 151, "symmetry": "Eu (⊥ c)", "relative_intensity": 2, "raman_active": false, "kinetic_energy": "Ba 46%, Fe 29%"}, {"frequency_cm-1": 181, "symmetry": "A2g", "relative_intensity": null, "raman_active": false, "kinetic_energy": "O 100%"}, {"frequency_cm-1": 189, "symmetry": "Eg", "relative_intensity": null, "raman_active": true, "kinetic_energy": "O 99%"}, {"frequency_cm-1": 194, "symmetry": "A2u (∥ c)", "relative_intensity": 40, "raman_active": false, "kinetic_energy": "Fe 65%, O 21%", "motion": "stretches Fe–O"}, {"frequency_cm-1": 204, "symmetry": "A1u", "relative_intensity": null, "raman_active": false, "kinetic_energy": "O 100%"}, {"frequency_cm-1": 210, "symmetry": "Eu (⊥ c)", "relative_intensity": 82, "raman_active": false, "kinetic_energy": "O 90%"}, {"frequency_cm-1": 237, "symmetry": "Eg", "relative_intensity": null, "raman_active": true, "kinetic_energy": "Fe 86%", "motion": "stretches Fe–O"}, {"frequency_cm-1": 276, "symmetry": "A1u", "relative_intensity": null, "raman_active": false, "kinetic_energy": "O 100%"}, {"frequency_cm-1": 280, "symmetry": "Eu (⊥ c)", "relative_intensity": 13, "raman_active": false, "kinetic_energy": "O 98%"}, {"frequency_cm-1": 283, "symmetry": "A1g", "relative_intensity": null, "raman_active": true, "kinetic_energy": "Fe 91%"}, {"frequency_cm-1": 310, "symmetry": "A2u (∥ c)", "relative_intensity": 65, "raman_active": false, "kinetic_energy": "O 64%, Rh 34%"}, {"frequency_cm-1": 338, "symmetry": "Eu (⊥ c)", "relative_intensity": 63, "raman_active": false, "kinetic_energy": "O 74%, Rh 25%"}, {"frequency_cm-1": 377, "symmetry": "Eu (⊥ c)", "relative_intensity": 9, "raman_active": false, "kinetic_energy": "O 83%, Rh 16%"}, {"frequency_cm-1": 377, "symmetry": "Eg", "relative_intensity": null, "raman_active": true, "kinetic_energy": "O 100%"}, {"frequency_cm-1": 406, "symmetry": "A1g", "relative_intensity": null, "raman_active": true, "kinetic_energy": "O 97%"}, {"frequency_cm-1": 410, "symmetry": "A2u (∥ c)", "relative_intensity": 0, "raman_active": false, "kinetic_energy": "O 90%"}, {"frequency_cm-1": 428, "symmetry": "Eg", "relative_intensity": null, "raman_active": true, "kinetic_energy": "O 88%", "motion": "stretches Rh–O and Fe–O"}, {"frequency_cm-1": 469, "symmetry": "Eu (⊥ c)", "relative_intensity": 16, "raman_active": false, "kinetic_energy": "O 80%", "motion": "stretches Fe–O and Rh–O"}, {"frequency_cm-1": 525, "symmetry": "Eu (⊥ c)", "relative_intensity": 100, "raman_active": false, "kinetic_energy": "O 97%", "motion": "stretches Fe–O"}, {"frequency_cm-1": 532, "symmetry": "A2u (∥ c)", "relative_intensity": 43, "raman_active": false, "kinetic_energy": "O 89%", "motion": "stretches Rh–O and Fe–O"}, {"frequency_cm-1": 627, "symmetry": "A1g", "relative_intensity": null, "raman_active": true, "kinetic_energy": "O 100%", "motion": "stretches Rh–O and Fe–O"}, {"frequency_cm-1": 711, "symmetry": "A2u (∥ c)", "relative_intensity": 0, "raman_active": false, "kinetic_energy": "O 95%", "motion": "stretches Fe–O"}]}, "structure": {"cell": {"a": 5.693, "c": 6.982}, "sites": [["Ba", "1a", 0, 0, 0], ["Ba", "2d", "1/3", "2/3", 0.3359], ["Fe", "2d", "1/3", "2/3", 0.8543], ["Rh", "1b", 0, 0, 0.5], ["O", "3e", 0.5, 0, 0], ["O", "6i", 0.1618, 0.8382, 0.6605]], "relaxed_in": "r²SCAN+U (U = 2.5 eV on Fe)", "starting_structure": "a calculated one from the Alexandria database"}, "ground_state": {"method": "r²SCAN+U", "program": "dft", "energy_above_hull_meV_per_atom": 15, "magnetic_order": "antiferromagnetic"}, "notes_on_the_results": {"notes": ["The second strongest line, at 210 cm⁻¹, is 82% as strong as the strongest, so a small error could make them change places.", "The Born charges, as means over directions and each element's atoms, are 2.77 for Ba, 5.16 for Fe, 7.29 for Rh and −2.88 for O. A line's dipole needn't follow from the mean Born charges, since their principal values run from 2.13 to 3.93 for Ba and from −5.01 to −1.74 for O.", "The remaining notes are on the crystal's structure and ground state.", "The crystal lies 15 meV per atom above another structure of this formula, one built by analogy with a form of Ba₃Fe₂TiO₉, in space group P6_3mc.", "The crystal has moments on Rh, which has no U, and in our tests on such compounds the gap in r²SCAN+U was typically a third of HSE06's.", "The ground state leaves out spin–orbit coupling, which is strong on Rh, and can change or remove the moments, and with them the order and any gap."]}, "run_times": {"this_property": ["r²SCAN+U finite-difference Γ-point phonons with their ground state (30 atoms, 144 k-points, spin-polarised): 11 min on 16 vCPUs (Intel Xeon).", "r²SCAN+U single point with Berry-phase polarisation, 13 runs (30 atoms, 147 k-points, spin-polarised): 31 s to 2.6 min each on 16 vCPUs, summing to 19 min.", "HSE06 single point (30 atoms, 36 k-points, spin-polarised): 7.6 min on 16 vCPUs (Intel Xeon).", "HSE06 DFPT permittivity and Born charges with their ground state (30 atoms, 36 k-points, further k-points of its own for the field's response, spin-polarised): 16 min on 32 vCPUs (AMD EPYC).", "Together these used 18 vCPU-hours."]}}